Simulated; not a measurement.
{"formula": "C10H12ClN3O", "space_group": "P-1", "property": "band gap under pressure", "method": {"name": "r²SCAN+rVV10, from cells of slightly less and more volume with the shape and atoms relaxed, at 0 K", "program": "dft", "known_error": "In our tests of r²SCAN on nine mostly stiff crystals without moments, the gap's dE/d ln V was on average 1.0 eV from the measured one and its dE/dP 7 meV per GPa, though a soft crystal's error per GPa can be many times that."}, "notes": ["Its molecules, chains or layers are only weakly bound to one another, so the modulus, and any slope per GPa, is rough.", "The remaining notes are on the crystal's structure and ground state.", "In a crystal of molecules, the gap in r²SCAN+rVV10 was typically 35 to 45% narrower than by G₀W₀ in our tests."], "caution": "Some of these results are doubtful; see the notes after them.", "structure": {"cell": {"a": 6.986, "b": 7.813, "c": 10.041, "alpha": 89.04, "beta": 71.56, "gamma": 73.22}, "sites": [["C", "2i", 0.0184, 0.0013, 0.2525], ["C", "2i", 0.0269, 0.1222, 0.6511], ["C", "2i", 0.0701, 0.7996, 0.7373], ["C", "2i", 0.0778, 0.6968, 0.3066], ["C", "2i", 0.166, 0.9434, 0.1181], ["C", "2i", 0.177, 0.1028, 0.0435], ["C", "2i", 0.2218, 0.6395, 0.1713], ["C", "2i", 0.2684, 0.7626, 0.0745], ["C", "2i", 0.3142, 0.2548, 0.8385], ["C", "2i", 0.4701, 0.3579, 0.614], ["H", "2i", 0.0115, 0.3721, 0.0931], ["H", "2i", 0.0355, 0.7339, 0.6559], ["H", "2i", 0.0471, 0.5966, 0.38], ["H", "2i", 0.142, 0.0824, 0.5465], ["H", "2i", 0.241, 0.7566, 0.7194], ["H", "2i", 0.297, 0.4972, 0.1435], ["H", "2i", 0.3321, 0.4115, 0.5798], ["H", "2i", 0.3787, 0.7193, 0.9687], ["H", "2i", 0.398, 0.9782, 0.8567], ["H", "2i", 0.3943, 0.6985, 0.4792], ["H", "2i", 0.4972, 0.4655, 0.6665], ["H", "2i", 0.4846, 0.9153, 0.3303], ["O", "2i", 0.2131, 0.4064, 0.8952], ["N", "2i", 0.0423, 0.2454, 0.1248], ["N", "2i", 0.3039, 0.1007, 0.912], ["N", "2i", 0.4439, 0.2165, 0.706], ["Cl", "2i", 0.3932, 0.2123, 0.308]], "relaxed_in": "r²SCAN+rVV10", "starting_structure": "a measured one from the Crystallography Open Database"}, "values": {"gap_slope_with_pressure_meV_per_GPa": -61.6, "gap_slope_with_log_volume_eV": 0.86, "least_direct_gap_slope_with_log_volume_eV": null, "hydrostatic_bulk_modulus_GPa": 14.0}, "ground_state": {"method": "r²SCAN+rVV10", "program": "dft", "energy_above_hull_meV_per_atom": 151, "band_gap_eV": 3.25, "magnetic_order": "none"}, "notes_on_the_results": {"notes": ["With 2% less and more volume (steps of 0.02 in ln V), and the shape and atoms relaxed, the pressure changes by +0.30 and −0.25 GPa, which is a bulk modulus of 14.0 GPa. Each 1% of volume changes a by 0.40%, b by 0.26% and c by 0.44%, and the angles too.", "The r²SCAN+rVV10 gap changes by −20 meV when squeezed and by +15 meV when stretched, so dE/d ln V is 0.86 eV and dE/dP is −61.6 meV per GPa.", "The least direct gap changes by −15 meV when squeezed and by +6 meV when stretched. Those make no single slope. The squeezed side alone gives a dE/d ln V of 0.76 eV and the stretched side 0.28, and neither counts as a result.", "A slope of under 1 eV in the volume is within the method's error, so even its sign is unsure."]}, "run_times": {"this_property": ["r²SCAN+rVV10 relaxation in a fixed cell, 11 runs (54 atoms, 90 k-points): from 31 s (2 steps) to 2.5 min (10 steps) on 16 vCPUs, summing to 16 min.", "r²SCAN+rVV10 single point with band energies, 3 runs (54 atoms, 18 k-points): from 10 s (bands at 38 k-points) to 22 s (bands at 51 k-points) on 16 vCPUs (Intel Xeon), summing to 43 s.", "Together these used 4.4 vCPU-hours."]}}